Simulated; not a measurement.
{"formula": "KSrCrO4", "space_group": "Pnma", "property": "effective masses", "method": {"name": "r²SCAN+U without spin–orbit coupling or phonons, as the bare bands' conductivity masses, averaged over each edge's carriers at 300 K", "program": "The DFT code and BoltzTraP2 26.3.1"}, "notes": ["A carrier's mass is the harmonic mean over directions.", "The distance to the next band is the least at one k-point, among the states within 0.1 eV of the edge.", "A density-of-states mass is that of one band with both spins which would hold as many carriers.", "The moments are held in their order, which a real crystal may have lost at 300 K. Another order, even of nearly the same energy, can halve or double a heavy mass.", "These masses can depend strongly on the U, and with the same U two codes differed by a quarter in one of our tests. Real carriers in such a crystal may hop as small polarons, which are left out.", "The remaining notes are on the crystal's structure and ground state.", "r²SCAN+U can choose the wrong magnetic order, or give one to a crystal that really has none."], "caution": "Some of these results are doubtful; see the notes after them.", "structure": {"cell": {"a": 7.418, "b": 5.746, "c": 9.977}, "sites": [["K", "4c", 0.1517, 0.25, 0.0801], ["Sr", "4c", 0.4973, 0.25, 0.8026], ["Cr", "4c", 0.2234, 0.25, 0.4173], ["O", "4c", 0.3111, 0.25, 0.5755], ["O", "4c", 0.4984, 0.25, 0.0637], ["O", "8d", 0.2091, 0.5102, 0.8309]], "relaxed_in": "r²SCAN+U (U = 1 eV on Cr)", "starting_structure": "a calculated one from the Materials Cloud three-dimensional crystals database, as copied in the data set Massive Atomic Diversity"}, "values": {"electron_mass_mₑ": 4.9, "electron_masses_by_direction_mₑ": {"along b": 2.5, "along c": 10, "along a": 10}, "electron_density_of_states_mass_mₑ": 3.5, "effective_density_of_conduction_states_at_300_K_per_cm3": 1.6e+20, "conduction_bottom_at": "Γ", "distance_to_the_next_conduction_band_of_its_spin_eV": 0.0, "distance_to_the_conduction_bottom_of_the_other_spin_eV": 0.86, "hole_mass_mₑ": 3.7, "hole_masses_by_direction_mₑ": {"along b": 2.3, "along c": 4.1, "along a": 8.0}, "hole_density_of_states_mass_mₑ": 2.6, "effective_density_of_valence_states_at_300_K_per_cm3": 1e+20, "valence_top_at": "Γ", "distance_to_the_next_valence_band_of_its_spin_eV": 0.0, "distance_to_the_valence_top_of_the_other_spin_eV": 2.41}, "ground_state": {"method": "r²SCAN+U", "program": "dft", "energy_above_hull_meV_per_atom": 6, "magnetic_order": "ferromagnetic", "kind_of_order_is_decided_in_this_method": false}, "notes_on_the_results": {"notes": ["The gap of these bands, 0.34 eV, is well under HSE06's, 2.09, but HSE06 can overstate the gaps of such compounds, so either may be the nearer.", "The real crystal may be a metal, without these band edges.", "The remaining notes are on the crystal's structure and ground state.", "The crystal lies 6 meV per atom above another structure of this formula, one built by analogy with a form of KSrVO₄, in space group P2_12_12_1.", "The magnetic order is undecided, since the lowest states are too close to rank with confidence.", "The gap depends on the order: in r²SCAN+U and on the same k-points, another state, with opposed spins and no net moment, has a gap that is 0.31 eV wider.", "In our tests on oxides of tetravalent or pentavalent Cr, so narrow a gap in r²SCAN with a U was typically a quarter of HSE06's. So it may be several times too narrow, though the only one that we could set against measurement was too wide."], "on_the_method": {"known_error": "We have no test on magnets or on bands as narrow as its electrons' and holes', whose masses depend strongly on the functional and the U, and whose real carriers often hop as small polarons."}}, "run_times": {"this_property": ["r²SCAN+U single point with band energies, 5 runs (28 atoms, 96 k-points, spin-polarised): from 30 s (bands at 30 k-points) to 1.8 min (bands at 320 k-points) on 16 vCPUs (AMD EPYC), summing to 5.7 min.", "BoltzTraP2, band interpolation and Boltzmann transport (28 atoms, 8 bands, 206 irreducible k-points): 4 s on 4 vCPUs (AMD EPYC).", "Together these used 92 vCPU-minutes."]}}